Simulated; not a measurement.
{"formula": "Rb2HgPaCl6", "space_group": "R3", "property": "orbital make-up of the electronic states", "method": {"name": "r²SCAN+rVV10, with Löwdin's projections of the states", "program": "our DFT code", "known_error": "In our tests on 61 crystals, our DFT code and VASP agreed within 0.05 eV on a centre and 1 point on a share nine times in ten, but another choice of orbitals often changes a share by 10 to 60% of itself, and typically moves a centre by 0.1 eV, or by 0.3 for an early metal's d and 0.7 for a metal's p."}, "notes": ["Our DFT code projects the states on free atoms' orbitals, made orthogonal by Löwdin's method, and our own script averages over energy, so counts and shares are approximate.", "A shell's centre is the mean energy of the middle 80% of its filled states, over all its element's atoms, and its marks are the means around their 10% and 90% points. Its count includes its share of the bonds, so a formally empty shell has one too.", "Energies are from the valence-band top, and states are counted down to −12 eV, or −17 for Rb 4p, Hg 5d, Pa 6d and Cl 3p. A shell may have gaps between its marks, so its centre is a mean and needn't be a level. Weight in a distant band can pull a mark far out, and the centre too.", "In reality the 5f states of Pa are much changed by spin–orbit coupling and by correlation, which are left out, so their figures are only a rough guide.", "The shares of the highest filled and the lowest empty state are means over any states that are degenerate with them. Those within 0.3 eV can differ, since a flatter band nearby can outweigh that state.", "The rest of the states lies in shells that aren't named, such as most elements' outer s, or in no orbital, as between the atoms. Most metals' empty p shells aren't projected on, so their neighbours' counts and shares take in part of that weight.", "The d shell of Pa is wide enough to take in part of the neighbours' states, so its weight in the filled states can be too high.", "These states are calculated without spin–orbit coupling, which would split Hg 5d and Rb 4p.", "The remaining notes are on the crystal's structure and ground state.", "Few compounds of Pa have been made, so a missing competing phase is likelier than usual.", "A partly filled 5f shell has several states in r²SCAN, and a calculation can end in one that is up to 0.1 eV per atom above the lowest, with another gap and another ranking of the magnetic orders.", "r²SCAN puts the filled 5f levels of protactinium too high and the empty ones too low, so the real gap may be much wider than r²SCAN's, as it was by 1.5 to 2 eV in our tests of three dioxides.", "With spin–orbit coupling a gap in r²SCAN+rVV10 is usually too narrow, so it needn't be nearer the real one than the gap without.", "r²SCAN+rVV10 can choose the wrong magnetic order, or give one to a crystal that really has none."], "caution": "The crystal's structure or ground state is in some doubt; see the notes after the results.", "structure": {"cell": {"a": 8.037, "c": 21.002}, "sites": [["Rb", "3a", 0, 0, 0], ["Rb", "3a", 0, 0, 0.4706], ["Hg", "3a", 0, 0, 0.1805], ["Pa", "3a", 0, 0, 0.6706], ["Cl", "9b", 0.02, 0.7469, 0.5948], ["Cl", "9b", 0.0581, 0.3934, 0.4076]], "relaxed_in": "r²SCAN+rVV10", "starting_structure": "a calculated one from the Alexandria database"}, "values": {"filled_shells": {"Rb 4p": {"electrons_per_atom": 6.0, "centre_eV": -11.39, "lower_mark_eV": -11.5, "upper_mark_eV": -11.3}, "Hg 5d": {"electrons_per_atom": 10.0, "centre_eV": -5.56, "lower_mark_eV": -5.6, "upper_mark_eV": -5.4}, "Pa 6d": {"electrons_per_atom": 2.2, "centre_eV": null, "lower_mark_eV": null, "upper_mark_eV": -4.5}, "Pa 5f": {"electrons_per_atom": 1.8, "centre_eV": -1.64, "lower_mark_eV": -4.0, "upper_mark_eV": 0.0}, "Cl 3p": {"electrons_per_atom": 5.4, "centre_eV": -4.05, "lower_mark_eV": -5.0, "upper_mark_eV": -3.4}}, "shares_within_0.3_eV_of_the_valence_band_top_percent": {"Pa 5f": 100}, "shares_within_0.3_eV_of_the_conduction_band_bottom_percent": {"Pa 5f": 86, "Cl 3p": 10, "the rest": 4}, "shares_of_the_highest_filled_state_percent": {"Pa 5f": 100}, "shares_of_the_lowest_empty_state_percent": {"Pa 5f": 86, "Cl 3p": 8, "the rest": 5}, "other_spins_edge_below_the_valence_band_top_eV": 1.74, "other_spins_edge_above_the_conduction_band_bottom_eV": 0.37, "top_and_bottom_have_opposite_spins": false}, "ground_state": {"method": "r²SCAN+rVV10", "program": "our DFT code", "energy_above_hull_meV_per_atom": 100, "magnetic_order": "ferromagnetic", "kind_of_order_is_decided_in_this_method": false}, "notes_on_the_results": {"notes": ["Part of Pa 6d lies far down, among the s bands, which pull its lower mark down to −16.4 eV, and can pull its centre too, which comes out at −6.92 eV, so neither is given as a value.", "The highest energy at which Rb 4p holds most of the states is −11.30 eV, and the next band begins 5.65 eV above that.", "The remaining notes are on the crystal's structure and ground state.", "The ground state's moments on protactinium are the spins alone, without the orbital moments that spin–orbit coupling brings. The real moments on protactinium, and their order, may be quite different, or they may vanish.", "The magnetic order is undecided, since the lowest states are too close to rank with confidence. The spins lie 8.0 Å or more apart and hardly couple, so they would be paramagnetic at all but the lowest temperatures."]}, "run_times": {"this_property": ["Our DFT code, r²SCAN+rVV10 single point with density of states (10 atoms, 4×4×4 k-mesh, 9×9×9 k-mesh for the density of states, spin-polarised): 1.9 min on 16 vCPUs (Intel Xeon)."]}}